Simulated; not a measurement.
{"molecule": "IrO2I2", "what": "How diiododioxoiridium ionises, takes up an electron and breaks into ions, in the gas", "formula": "I2IrO2", "about": "Each species is calculated as one molecule in vacuum, in its lowest form found. Molecules are chosen to fill series, and some have never been made.", "series": ["The ions of MO2I2, in the gas", "The ions of IrO2X2, in the gas", "The ions of IrOₙI2, in the gas", "The ions of IrO2Iₙ, in the gas", "Ions by the loss of O from MO2I2, in the gas", "Ions by the loss of O from IrO2X2, in the gas", "Ions by the loss of O from IrO2Iₙ, in the gas", "Ions by the loss of I from MO2I2, in the gas", "Ions by the loss of X from IrO2X2, in the gas", "Ions by the loss of I from IrOₙI2, in the gas"], "method": {"program": "PySCF 2.15.1, with density fitting. Our own code converges most of its orbitals, by direct minimisation, moves the atoms, and does some of its sums in a faster order.", "structures": "Relaxed in ωB97X-D3(BJ) and def2-TZVP (def2-SVP on C and H past 12 atoms), with core potentials beyond Kr, and with diffuse s and p functions for an anion. Differences of its forces gave the harmonic vibrations. Hirshfeld's charges and spins rest on spherical, spin-restricted Hartree–Fock atoms in their ground configurations, with fractional fillings.", "search": "A neutral's shapes, conformers and spins were searched with the learned potential OrbMol-v2, and then with DFT. Each ion was relaxed in its likely spins, first in def2-SVP, from the neutral's structure, from forms that the potential proposed and, with up to 8 atoms, from stretched and bent ones. It's the lowest form that any start reached, even if its bonds changed. Other isomers weren't searched for, and may lie lower.", "energies": "Differences of single points on those structures, with all electrons and scalar relativity (X2C), in x2c-TZVPPall with diffuse s, p and d functions (on H, x2c-TZVPall with a diffuse s). Each electronic state is the lowest found in ωB97X-D3(BJ), and the other methods start from it. Open shells are unrestricted, and so is a singlet where that was found to lower it. The main method is ωB97M-V, whose VV10 term is added after convergence, and B2GP-PLYP is a double hybrid. Each species has the spin that is lowest in ωB97M-V, unless all three other functionals put another lower. PBE0, and r²SCAN more so, tend to spread a hole or an extra electron too widely, which makes such ions too stable. An anion counts only if it holds its electron, in ωB97M-V and at its own structure, since the energy of one that doesn't depends on the basis.", "CCSD(T)": "On BHandHLYP's determinant of the same state, in x2c-QZVPPall with diffuse s to f functions (on H, x2c-TZVPPall with diffuse s and p). The empty orbitals are cut to the natural ones with fillings over about 10⁻⁴, and MP2 adds the rest. The valence is correlated, with the outer core of groups 1 to 12 and the filled d shell of groups 13 and 14. It isn't extrapolated to a complete basis.", "shared_terms": "Every method's value includes the same spin–orbit shift, from two-component X2C with Boettger's screening, in a split-valence basis, with 30% exact and 70% non-collinear Slater exchange, whose spin part is scaled where a transition metal's spin would otherwise change. In tests that scaling itself lowered a state by up to 0.14 eV (2% of an ionisation energy), and which states had it isn't recorded. The shift can also miss much of a degenerate level's lowering, which matters most in small radicals of heavy metals. Adiabatic values and thresholds are for 0 K, with the same unscaled zero-point energies. Vertical ones have none. An affinity is positive where the anion lies below the neutral."}, "checks_against_measurements": ["On 24 measured vertical ionisation energies of transition metals' compounds (d⁰ and d¹⁰ halides and oxides, metallocenes and two carbonyls), ωB97M-V is off by a mean of 0.22 eV (2.3%), which passes the limit of 5% that was set beforehand, as do its trends. It had no case like this one, so this counts as unchecked.", "On 23 measured adiabatic ionisation energies of transition metals' compounds (small oxides, carbonyls, Cp compounds and three monofluorides), ωB97M-V is off by a mean of 0.22 eV (2.9%), which passes the limit of 5% that was set beforehand, as do its trends. It had no case like this one, so this counts as unchecked.", "On 36 measured adiabatic electron affinities of transition metals' compounds (mostly oxides and carbonyls, with only two halides), ωB97M-V is off by a mean of 0.20 eV (9.8%), which passes the limit of 12% that was set beforehand, as do its trends. It had no case like this one, so this counts as unchecked.", "On 14 measured vertical detachment energies (two thirds of them of metal halides' closed-shell anions), ωB97M-V is off by a mean of 0.13 eV (2.7%), but that is too few to judge. It gave no value for 1 more. Its mean signed error is -2.0%, and its largest is 0.22 eV. Its differences between related molecules are 17% off, and 5 of the 5 that are clearly not zero have the right sign. The other methods' mean errors are PBE0-D3(BJ) 11.1% on 14, r²SCAN-D4 15.0% on 14, B2GP-PLYP-D3(BJ) 5.4% on 14, CCSD(T) 1.2% on 14.", "On 16 measured thresholds of dissociative ionisation (of halomethanes, three hydrides and three carbonyls), ωB97M-V is off by a mean of 0.25 eV (2.1%), which passes the limit of 3% that was set beforehand, as do its trends. It had no case like this one, so this counts as unchecked.", "Vertical affinities and the other thresholds have no check of their own."], "check_of_the_search": "120 of these molecules, of up to 25 atoms, were drawn at random and calculated again from other starts, with twice the search. Of 63 main-group ones, 59 kept their ionisation energies and adiabatic affinity within 0.05 eV (about 0.5% of an ionisation energy), and in 1 a value changed by over 0.2 eV or only one search found the ion. Of 57 with a transition metal, 54 kept their ionisation energies and adiabatic affinity within 0.05 eV (about 0.5% of an ionisation energy), and in none a value changed by over 0.2 eV or only one search found the ion.", "check_in_a_second_code": "Psi4 1.11 repeated ωB97M-V's single points for 56 small molecules drawn at random, from its own first guess and with no search for the electronic state. Of 99 adiabatic ionisation energies and affinities, 88 agree within 0.02 eV (about 0.2% of an ionisation energy, or 1% of an affinity), and 9 differ by over 0.1 eV. In 8 of those Psi4's total energies are the higher, as they would be if it stopped in a higher state. The median difference is 0.3 meV. ", "doubts": ["ωB97X-D3(BJ)'s bonds from iodine to heavy atoms are often 1 to 2% shorter than PBE0-D3(BJ)'s, and probably too short and stiff. We estimate that this lowers every method's vertical affinity and detachment energy by about 0.05 eV for each iodine, and by up to 0.3 eV (10 to 17%) in SnI4.", "Some of these results are doubtful; see the notes after them."], "ionisation": {"vertical_ionisation_energy": {"eV": {"ωB97M-V": 9.27, "PBE0-D3(BJ)": 9.02, "r²SCAN-D4": 8.7, "B2GP-PLYP-D3(BJ)": 8.08, "CCSD(T)": 8.6}, "agreement": "They agree on its sign, and span 1.19 eV (13% of ωB97M-V's).", "of_which_eV": {"spin–orbit": -0.1}}, "adiabatic_ionisation_energy": {"the_ion_is": "rearranged", "eV": {"ωB97M-V": 8.71, "PBE0-D3(BJ)": 8.81, "r²SCAN-D4": 8.93, "B2GP-PLYP-D3(BJ)": 8.31, "CCSD(T)": 8.47}, "agreement": "They agree on its sign, and span 0.62 eV (7% of ωB97M-V's).", "of_which_eV": {"zero-point": 0.02, "spin–orbit": 0.01}}, "the_ion's_relaxation_from_the_neutral's_structure_in_ωB97M-V_eV": -0.69, "the_orbital_that_is_emptied_in_ωB97M-V": {"percent_on": {"O 2p": 50, "Ir 5d": 40, "I 5p": 9}, "rms_radius_Å": 1.7, "without_that_electron_it_is_a": "singlet"}, "notes": ["IrO2I2⁺ has 1 stretched or broken Ir–I bond (4.00 Å) and 1 new I–I contact at a bonding distance (2.63 Å).", "A spectrum is unlikely to show the adiabatic value, since that form is so unlike the neutral, and a barrier may lie between them.", "In the search's def2-SVP, the lowest form with the neutral's bonds is a singlet 0.5 eV higher, which may not be a minimum."]}, "attachment": {"vertical_electron_affinity": {"eV": {"ωB97M-V": 3.1, "PBE0-D3(BJ)": 2.97, "r²SCAN-D4": 2.78, "B2GP-PLYP-D3(BJ)": 2.94, "CCSD(T)": 2.82}, "agreement": "They agree on its sign, and span 0.32 eV (10% of ωB97M-V's).", "of_which_eV": {"spin–orbit": -0.04}}, "adiabatic_electron_affinity": {"eV": {"ωB97M-V": 4.06, "PBE0-D3(BJ)": 3.86, "r²SCAN-D4": 3.74, "B2GP-PLYP-D3(BJ)": 4.47, "CCSD(T)": 4.36}, "agreement": "They agree on its sign, and span 0.73 eV (18% of ωB97M-V's).", "of_which_eV": {"zero-point": -0.01, "spin–orbit": -0.15}}, "anion's_vertical_detachment_energy": {"eV": {"ωB97M-V": 4.84, "PBE0-D3(BJ)": 4.41, "r²SCAN-D4": 4.13, "B2GP-PLYP-D3(BJ)": 4.68, "CCSD(T)": 4.86}, "agreement": "They agree on its sign, and span 0.73 eV (15% of ωB97M-V's).", "of_which_eV": {"spin–orbit": -0.24}}, "the_ion's_relaxation_from_the_neutral's_structure_in_ωB97M-V_eV": -1.08, "the_extra_electron's_orbital_in_the_relaxed_anion_in_ωB97M-V": {"percent_on": {"I 5p": 89, "Ir 5d": 10}, "rms_radius_Å": 2.0, "without_that_electron_it_is_a": "doublet"}}, "breaking": {"a_threshold_is": "The least energy that an electron has to bring, for two parts at rest in their lowest forms. An ion can appear later than that, since no barrier or rate of breaking is calculated, and attachment happens only at the molecule's resonances, which aren't calculated either. A negative threshold means that the step gives out energy. To break a bond into neutrals or an ion pair, an electron usually has to excite the molecule first, which can take several eV more than the energy given. Only the breaks that are listed were calculated, and another, such as one within a ligand or the loss of H2 or HX, may need less.", "breaks": [{"parts": [{"species": "IrOI2", "name": "diiodooxoiridium", "spins": {"IrOI2": "doublet", "IrOI2⁺": "singlet", "IrOI2⁻": "triplet"}, "in_ωB97M-V_eV": {"adiabatic ionisation energy": 9.07, "adiabatic electron affinity": 3.03}}, {"species": "O", "name": "oxygen atom", "spins": {"O": "triplet", "O⁺": "quartet", "O⁻": "doublet"}, "in_ωB97M-V_eV": {"adiabatic ionisation energy": 13.79, "adiabatic electron affinity": 1.47}}], "thresholds": [{"bond dissociation energy at 0 K": "IrO2I2 → IrOI2 + O", "eV": {"ωB97M-V": 3.23, "PBE0-D3(BJ)": 3.38, "r²SCAN-D4": 3.87, "B2GP-PLYP-D3(BJ)": 3.39, "CCSD(T)": 3.47}, "agreement": "They agree on its sign, and span 0.64 eV (20% of ωB97M-V's).", "of_which_eV": {"zero-point": -0.07, "spin–orbit": 0.04}}, {"dissociative ionisation": "e⁻ + IrO2I2 → IrOI2⁺ + O + 2 e⁻", "eV": {"ωB97M-V": 12.3, "PBE0-D3(BJ)": 12.17, "r²SCAN-D4": 12.44, "B2GP-PLYP-D3(BJ)": 11.87, "CCSD(T)": 12.12}, "agreement": "They agree on its sign, and span 0.57 eV (5% of ωB97M-V's).", "of_which_eV": {"zero-point": -0.07, "spin–orbit": -0.02}, "dissociation_energy_of_IrO2I2⁺_into_these_in_ωB97M-V_eV": 3.58}, {"dissociative ionisation": "e⁻ + IrO2I2 → IrOI2 + O⁺ + 2 e⁻", "eV": {"ωB97M-V": 17.02, "PBE0-D3(BJ)": 17.21, "r²SCAN-D4": 17.56, "B2GP-PLYP-D3(BJ)": 17.04, "CCSD(T)": 16.97}, "agreement": "They agree on its sign, and span 0.59 eV (3% of ωB97M-V's).", "of_which_eV": {"zero-point": -0.07, "spin–orbit": 0.04}, "dissociation_energy_of_IrO2I2⁺_into_these_in_ωB97M-V_eV": 8.3}, {"dissociative attachment": "e⁻ + IrO2I2 → IrOI2⁻ + O", "eV": {"ωB97M-V": 0.2, "PBE0-D3(BJ)": 0.55, "r²SCAN-D4": 1.16, "B2GP-PLYP-D3(BJ)": 0.69, "CCSD(T)": 0.63}, "agreement": "They agree on its sign, and span 0.96 eV (480% of ωB97M-V's).", "of_which_eV": {"zero-point": -0.09, "spin–orbit": 0.08}, "dissociation_energy_of_IrO2I2⁻_into_these_in_ωB97M-V_eV": 4.27}, {"dissociative attachment": "e⁻ + IrO2I2 → IrOI2 + O⁻", "eV": {"ωB97M-V": 1.76, "PBE0-D3(BJ)": 2.01, "r²SCAN-D4": 2.38, "B2GP-PLYP-D3(BJ)": 2.02, "CCSD(T)": 2.07}, "agreement": "They agree on its sign, and span 0.62 eV (35% of ωB97M-V's).", "of_which_eV": {"zero-point": -0.07, "spin–orbit": 0.04}, "dissociation_energy_of_IrO2I2⁻_into_these_in_ωB97M-V_eV": 5.82}, {"ion pair": "e⁻ + IrO2I2 → IrOI2⁺ + O⁻ + e⁻", "eV": {"ωB97M-V": 10.83, "PBE0-D3(BJ)": 10.81, "r²SCAN-D4": 10.95, "B2GP-PLYP-D3(BJ)": 10.5, "CCSD(T)": 10.72}, "agreement": "They agree on its sign, and span 0.45 eV (4% of ωB97M-V's).", "of_which_eV": {"zero-point": -0.07, "spin–orbit": -0.02}}]}, {"parts": [{"species": "IrO2I", "name": "iododioxoiridium", "spins": {"IrO2I": "singlet", "IrO2I⁺": "doublet", "IrO2I⁻": "doublet"}, "in_ωB97M-V_eV": {"adiabatic ionisation energy": 9.79, "adiabatic electron affinity": 2.69}}, {"species": "I", "name": "iodine atom", "spins": {"I": "doublet", "I⁺": "triplet", "I⁻": "singlet"}, "in_ωB97M-V_eV": {"adiabatic ionisation energy": 10.32, "adiabatic electron affinity": 2.92}}], "thresholds": [{"bond dissociation energy at 0 K": "IrO2I2 → IrO2I + I", "eV": {"ωB97M-V": 0.42, "PBE0-D3(BJ)": 0.73, "r²SCAN-D4": 0.86, "B2GP-PLYP-D3(BJ)": 0.28, "CCSD(T)": 0.33}, "agreement": "They agree on its sign, and span 0.58 eV (138% of ωB97M-V's).", "of_which_eV": {"zero-point": 0.0, "spin–orbit": -0.22}}, {"dissociative ionisation": "e⁻ + IrO2I2 → IrO2I⁺ + I + 2 e⁻", "eV": {"ωB97M-V": 10.21, "PBE0-D3(BJ)": 10.37, "r²SCAN-D4": 10.28, "B2GP-PLYP-D3(BJ)": 9.82, "CCSD(T)": 9.97}, "agreement": "They agree on its sign, and span 0.55 eV (5% of ωB97M-V's).", "of_which_eV": {"zero-point": 0.0, "spin–orbit": -0.29}, "dissociation_energy_of_IrO2I2⁺_into_these_in_ωB97M-V_eV": 1.49}, {"dissociative ionisation": "e⁻ + IrO2I2 → IrO2I + I⁺ + 2 e⁻", "eV": {"ωB97M-V": 10.74, "PBE0-D3(BJ)": 11.1, "r²SCAN-D4": 11.24, "B2GP-PLYP-D3(BJ)": 10.55, "CCSD(T)": 10.59}, "agreement": "They agree on its sign, and span 0.69 eV (6% of ωB97M-V's).", "of_which_eV": {"zero-point": 0.0, "spin–orbit": -0.43}, "dissociation_energy_of_IrO2I2⁺_into_these_in_ωB97M-V_eV": 2.03}, {"dissociative attachment": "e⁻ + IrO2I2 → IrO2I⁻ + I", "eV": {"ωB97M-V": -2.28, "PBE0-D3(BJ)": -1.85, "r²SCAN-D4": -1.61, "B2GP-PLYP-D3(BJ)": -2.0, "CCSD(T)": -2.09}, "agreement": "They agree on its sign, and span 0.67 eV (29% of ωB97M-V's).", "of_which_eV": {"zero-point": -0.03, "spin–orbit": -0.21}, "dissociation_energy_of_IrO2I2⁻_into_these_in_ωB97M-V_eV": 1.79}, {"dissociative attachment": "e⁻ + IrO2I2 → IrO2I + I⁻", "eV": {"ωB97M-V": -2.51, "PBE0-D3(BJ)": -2.23, "r²SCAN-D4": -2.14, "B2GP-PLYP-D3(BJ)": -2.63, "CCSD(T)": -2.61}, "agreement": "They agree on its sign, and span 0.49 eV (20% of ωB97M-V's).", "of_which_eV": {"zero-point": 0.0, "spin–orbit": 0.09}, "dissociation_energy_of_IrO2I2⁻_into_these_in_ωB97M-V_eV": 1.55}, {"ion pair": "e⁻ + IrO2I2 → IrO2I⁺ + I⁻ + e⁻", "eV": {"ωB97M-V": 7.28, "PBE0-D3(BJ)": 7.4, "r²SCAN-D4": 7.28, "B2GP-PLYP-D3(BJ)": 6.91, "CCSD(T)": 7.03}, "agreement": "They agree on its sign, and span 0.49 eV (7% of ωB97M-V's).", "of_which_eV": {"zero-point": 0.0, "spin–orbit": 0.01}}]}], "notes": ["In ωB97M-V the lowest dissociative ionisation here is e⁻ + IrO2I2 → IrO2I⁺ + I + 2 e⁻, at 10.21 eV. It's the lowest in the other methods too.", "In ωB97M-V the lowest dissociative attachment here is e⁻ + IrO2I2 → IrO2I + I⁻, at -2.51 eV. It's the lowest in the other methods too."]}, "structures": [{"species": "IrO2I2", "spin": "doublet", "⟨S²⟩_in_ωB97M-V": 0.82, "spins_relaxed": ["doublet", "quartet"], "starts_relaxed": {"by the learned potential": 22, "by DFT": 10}, "in_ωB97X-D3(BJ)": {"parts": [{"part": "Ir", "count": 1, "Hirshfeld_charge_e": 0.47, "Hirshfeld_spin": 0.41}, {"part": "O", "count": 2, "distances_Å": {"Ir–O": 1.707}, "Hirshfeld_charge_e": -0.23, "Hirshfeld_spin": 0.36}, {"part": "I", "count": 2, "distances_Å": {"Ir–I": 2.529}, "Hirshfeld_charge_e": 0.0, "Hirshfeld_spin": -0.07}], "angles_degrees": {"I–Ir–I": [91], "I–Ir–O": [109], "O–Ir–O": [124]}, "zero_point_energy_eV": 0.189, "harmonic_wavenumbers_cm⁻¹": "70 95 125 127 213 232 295 878 1010", "atoms_Å": "Ir 0.000 0.000 0.000; O 1.483 -0.608 -0.587; O -1.221 0.648 -1.001; I -1.022 -1.678 1.592; I 0.449 1.592 1.913"}}, {"species": "IrO2I2⁺", "spin": "singlet", "spins_relaxed": ["singlet", "triplet"], "starts_relaxed": {"by the learned potential": 44, "by DFT": 19}, "in_ωB97X-D3(BJ)": {"parts": [{"part": "Ir", "count": 1, "Hirshfeld_charge_e": 0.58}, {"part": "O", "count": 2, "distances_Å": {"Ir–O": 1.658}, "Hirshfeld_charge_e": -0.14}, {"part": "I", "count": 1, "distances_Å": {"Ir–I": 4.004}, "Hirshfeld_charge_e": 0.25}, {"part": "I", "count": 1, "distances_Å": {"Ir–I": 2.527}, "Hirshfeld_charge_e": 0.45}], "angles_degrees": {"I–Ir–I": [40], "I–Ir–O": [104, 105, 109], "O–Ir–O": [142]}, "zero_point_energy_eV": 0.209, "harmonic_wavenumbers_cm⁻¹": "54 56 137 199 212 238 274 1074 1124", "atoms_Å": "Ir 0.000 0.000 0.000; O 1.395 -0.769 -0.460; O -1.395 0.645 -0.620; I -1.182 -1.942 3.296; I -0.005 0.274 2.513"}}, {"species": "IrO2I2⁻", "spin": "singlet", "spins_relaxed": ["singlet", "triplet", "quintet"], "electronic_energies_of_other_low_spins_over_this_one_eV": {"triplet": {"ωB97M-V": 0.62, "PBE0-D3(BJ)": 0.59, "r²SCAN-D4": 0.64, "B2GP-PLYP-D3(BJ)": 1.33}}, "starts_relaxed": {"by the learned potential": 48, "by DFT": 19}, "in_ωB97X-D3(BJ)": {"parts": [{"part": "Ir", "count": 1, "Hirshfeld_charge_e": 0.3}, {"part": "O", "count": 2, "distances_Å": {"Ir–O": 1.689}, "Hirshfeld_charge_e": -0.29}, {"part": "I", "count": 2, "distances_Å": {"Ir–I": 2.688}, "Hirshfeld_charge_e": -0.36}], "angles_degrees": {"I–Ir–I": [180], "I–Ir–O": [90], "O–Ir–O": [180]}, "zero_point_energy_eV": 0.194, "harmonic_wavenumbers_cm⁻¹": "43 85 133 150 184 194 247 1014 1078", "atoms_Å": "Ir 0.000 0.000 0.000; O 1.522 -0.673 0.289; O -1.522 0.674 -0.286; I -1.020 -2.461 -0.358; I 1.022 2.462 0.340"}}], "notes_on_the_results": {"doubts": ["ωB97M-V is 0.68 eV from CCSD(T) for the vertical ionisation energy (and over 0.35 eV for 1 threshold), so the main value is unsure.", "CCSD(T) is unsure, since its triples move it by 0.87 eV for e⁻ + IrO2I2 → IrOI2⁻ + O (and over 0.6 eV for the vertical ionisation energy and 2 more thresholds).", "The double hybrid lies 0.61 eV outside the other functionals' range for the vertical ionisation energy. Either side may be wrong, as where one determinant describes a species badly.", "The spin–orbit shift, which is only rough for a transition metal's ions, is 0.43 eV for e⁻ + IrO2I2 → IrO2I + I⁺ + 2 e⁻.", "In the reference determinant of B2GP-PLYP-D3(BJ), IrO2I2 is a mixture of spins (⟨S²⟩ is 1.01, against 0.75 for a pure doublet), which makes B2GP-PLYP-D3(BJ) less sure.", "The triplet of IrOI2⁺ lies too close to its singlet to be sure of its spin.", "In the reference determinant of CCSD(T), IrO2I2 at the anion's structure is a mixture of spins (⟨S²⟩ is 1.27, against 0.75 for a pure doublet), which makes CCSD(T) less sure.", "In r²SCAN-D4 the adiabatic ionisation energy is above the vertical one, by up to 0.10 eV in electronic energy, which a method's own lowest structures and states couldn't give. These are single points on ωB97X-D3(BJ)'s, so at least one of the two values is poor there."]}, "run_times": ["search over shapes, conformers and spins, with the learned potential OrbMol-v2, 3 runs (4 to 5 atoms): 24 to 28 s each on 4 vCPUs (AMD EPYC).", "ωB97X-D3(BJ) relaxations of a neutral species, with its vibrations, and its single points in four functionals and with spin–orbit coupling, and its ions at that structure, its Hartree–Fock orbitals and its dipole in small fields, in PySCF, 3 runs (4 to 5 atoms): 791 to 2,017 s each on 8 vCPUs (AMD EPYC).", "CCSD(T) in a quadruple-zeta basis, in PySCF, 18 runs (4 to 5 atoms): 194 to 3,888 s each on 16 vCPUs (AMD EPYC, Intel Xeon).", "search over the ions' shapes, conformers and spins, with the learned potential OrbMol-v2, 3 runs (4 to 5 atoms): 30 to 43 s each on 4 vCPUs (AMD EPYC).", "ωB97X-D3(BJ) relaxations of a cation, with its vibrations, and its single points in four functionals and with spin–orbit coupling, in PySCF, 3 runs (4 to 5 atoms): 448 to 2,141 s each on 8 vCPUs (AMD EPYC).", "ωB97X-D3(BJ) relaxations of an anion, with its vibrations, and its single points in four functionals and with spin–orbit coupling, in PySCF, 3 runs (4 to 5 atoms): 612 to 2,254 s each on 8 vCPUs (AMD EPYC, Intel Xeon).", "ωB97X-D3(BJ) relaxations of a neutral species, with its vibrations, and its single points in four functionals and with spin–orbit coupling, and its ions at that structure, its Hartree–Fock orbitals and its dipole in small fields, in PySCF, 2 runs (1 atoms): 36 to 43 s each on 4 vCPUs (AMD EPYC).", "CCSD(T) in a quadruple-zeta basis, in PySCF, 6 runs (1 atoms): 5 to 45 s each on 4 vCPUs (AMD EPYC).", "ωB97X-D3(BJ) relaxations of a cation, with its vibrations, and its single points in four functionals and with spin–orbit coupling, in PySCF, 2 runs (1 atoms): 7 to 61 s each on 4 vCPUs (AMD EPYC).", "ωB97X-D3(BJ) relaxations of an anion, with its vibrations, and its single points in four functionals and with spin–orbit coupling, in PySCF, 2 runs (1 atoms): 10 to 39 s each on 4 vCPUs (AMD EPYC)."]}